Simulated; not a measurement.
{"formula": "BaTe3", "space_group": "P-42_1m", "property": "effective masses", "method": {"name": "r²SCAN+rVV10 without spin–orbit coupling or phonons, as the bare bands' conductivity masses, averaged over each edge's carriers at 300 K", "program": "The DFT code and BoltzTraP2 26.3.1", "known_error": "In our tests against HSE06 with spin–orbit coupling, r²SCAN's mean masses were 8% off for the electrons of 12 semiconductors and 13% off for the holes of nine, which were mostly too light."}, "notes": ["A carrier's mass is the harmonic mean over directions.", "The distance to the next band is the least at one k-point, among the states within 0.1 eV of the edge.", "Spin–orbit coupling on its heavy atoms can change the masses markedly.", "Coordinates of k are in the reciprocal axes of the conventional cell.", "The remaining notes are on the crystal's structure and ground state.", "Without spin–orbit coupling, a narrow gap in r²SCAN+rVV10 of a compound of Sb, Te, Hg or Tl can be too wide as well as too narrow."], "structure": {"cell": {"a": 7.967, "c": 4.415}, "sites": [["Ba", "2a", 0, 0, 0], ["Te", "2c", 0, 0.5, 0.1175], ["Te", "4e", 0.2001, 0.7001, 0.4961]], "relaxed_in": "r²SCAN+rVV10", "starting_structure": "a calculated one from the Materials Project"}, "values": {"electron_mass_mₑ": 0.56, "electron_masses_by_direction_mₑ": {"in the ab plane": 0.44, "along c": 1.2}, "electron_density_of_states_mass_mₑ": 0.82, "effective_density_of_conduction_states_at_300_K_per_cm3": 1.9e+19, "conduction_bottom_at": "near k = (0, 0, 0.06)", "distance_to_the_next_conduction_band_eV": 0.35, "hole_mass_mₑ": 1.3, "hole_masses_by_direction_mₑ": {"in the ab plane": 1.2, "along c": 1.6}, "hole_density_of_states_mass_mₑ": 5.5, "effective_density_of_valence_states_at_300_K_per_cm3": 3.2e+20, "valence_top_at": "near k = (0.06, 0.06, 0.5)", "distance_to_the_next_valence_band_eV": 0.0}, "ground_state": {"method": "r²SCAN+rVV10", "program": "dft", "energy_above_hull_meV_per_atom": 0, "magnetic_order": "none"}, "run_times": {"this_property": ["r²SCAN+rVV10 single point with band energies, 2 runs (8 atoms, 45 k-points): 9 s (bands at 2 k-points) and 16 s (bands at 30 k-points) on 4 vCPUs (AMD EPYC).", "r²SCAN+rVV10 single point with band energies, 5 runs (8 atoms, 45 k-points): from 20 s (bands at 153 k-points) to 54 s (bands at 320 k-points) on 16 vCPUs (AMD EPYC), summing to 3.3 min.", "BoltzTraP2, band interpolation and Boltzmann transport (8 atoms, 6 bands, 655 irreducible k-points): 16 s on 4 vCPUs (AMD EPYC).", "Together these used 56 vCPU-minutes."]}}